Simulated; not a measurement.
{"fragment": "C", "formula": "C", "covered_by": "C*, 4 in the cell, or 3.9 a nm²", "face": "Ru(0001)", "about": "Part of a network of reactions for the thermal atomic layer deposition of Ru on itself. The slab was cut from the crystal at rev-vdW-DF2's lattice (a = 2.711, c = 4.276 Å), and is 6.4 Å thick, with its lowest 50% of atoms held. In rev-vdW-DF2's tests of this slab with Cl, CO and an adatom, a finer k-mesh than the energies' moved an energy of adsorption by up to 0.01 eV (0.5%), a wider cell (where the site was the same) by 0.01 eV (0.6%), and more held layers by 0.07 eV (3.3%), where the percentages are of those energies' mean size.", "method": "Plane-wave PAW DFT in our DFT code. rev-vdW-DF2 made the structures and vibrations, from starts that learned potentials proposed, and r²SCAN+rVV10, optB88-vdW and RPBE are single points on those structures. optB88-vdW is close kin to rev-vdW-DF2, so their agreement shows little. RPBE has no dispersion, so it binds large fragments too weakly, to the slab and to each other. A star marks what is adsorbed. Energies are electronic, with no zero-point energy unless they say so. PET-MAD ran with D3 dispersion. The slab is Ru64, with its lowest 32 atoms held, in a cell of 1.02 nm² by 20 Å, with a dipole correction. Its k-mesh is 2×2 shifted for structures and 3×3 shifted for energies, which are extrapolated from a Gaussian smearing of 0.2 eV. Each energy had a search for lower electronic states. rev-vdW-DF2's also tested for a magnet, and the other methods have spin only where it found one. In a bond or a structure the slab's atoms are marked (s) and the layer's (l), and z is from the slab's highest atom under the layer alone. Atoms count as bonded within 1.22 times the sum of their covalent radii plus 0.1 Å, and hollows of different stacking aren't told apart. Wavenumbers are with the slab held still, so by the reduced mass the stretch of a bond to one of its atoms is too low, by up to about half where that atom is much the lighter. The layer is held still too, so the stretch of a heavy atom's bond to one of its light atoms can be several times too low. The layer's copies are spectators, and whatever the equation names is added to them. Every structure has that same count, which stay whole on the slab but are arranged anew, and its energy is taken against the layer alone, as its own search arranged it, which needn't be the lowest way. What is added can squeeze the spectators into the rest of a small cell, which can cost more than on a wide face at this coverage. Only a metal atom that is added, bare or in a complex, may bond to spectators, and not if one of its ligands is their like. Any other bond to one counts as another species, and so as another step. Whether such a layer would form, or last at a process's temperature, isn't tested here.", "the_layer_alone_in_rev-vdW-DF2": {"copies_by_their_bonds": {"C to 3 Ru": 4}}, "known_errors": ["Against 9 binding energies of H, O and small molecules on Ru, Rh and Ir, derived from measurements, the mean absolute error was 0.33 eV (29% of the mean size) in rev-vdW-DF2, 0.49 (43%) in r²SCAN+rVV10, 0.33 (29%) in optB88-vdW and 0.29 (25%) in RPBE. In rev-vdW-DF2, all of them were too strong. RPBE's error is mostly that of NH₃ and two alkanes, which it binds too weakly or not at all. In rev-vdW-DF2, 7 differences between them of over 0.2 eV (0.61 on average) were 25% off, and 100% had the right sign. So rev-vdW-DF2 missed our pass mark (0.2 eV and 25%, with differences under 50% off and 85% right in sign). Trends between faces are barely tested. No measured case had a halogen, a precursor or a large ligand, or was on Mo or a compound.", "That check is of clean faces. Among spectators only two values were checked, water's binding among O on Ru and CO's barrier to burning among O on Rh (with 0.44 of a layer, against the measured 0.5), and the mean absolute error was 0.18 eV (20% of the mean size) in rev-vdW-DF2, 0.33 (37%) in r²SCAN+rVV10, 0.18 (21%) in optB88-vdW and 0.27 (30%) in RPBE. These are too few for a pass.", "A lower arrangement may exist. A fragment that is no step's reactant has seldom had such a start.", "Of 161 random states and tops on covered faces, a search twice as long from another seed found one lower by over 0.1 eV for 29 (18%), by 1.12 eV at most, and only a higher one for 25. It found one for 1 of the 2 that had none.", "In 14 random cases with no spin in the narrower cells, VASP's r²SCAN+rVV10 gave the saddles' heights over their two ends within 0.008 eV of this program's on average (1.0% of their mean size), and 0.04 eV at worst."], "search": "The learned potential PET-MAD relaxed 72 starts, and then 32 changes to the lowest. Some were set aside, as it bonded to a spectator (8 starts). Another learned potential relaxed the lowest again. DFT relaxed 5 of the proposed structures.", "reaction": "CH4(g) → C* + 2 H2(g)", "its_energy_eV": {"covered": {"rev-vdW-DF2": 1.95, "r²SCAN+rVV10": 2.08, "optB88-vdW": 2.02, "RPBE": 2.33, "range": "0.38 eV, 18% of their mean size (0.13 eV without RPBE)", "signs": "agree"}, "clean": {"rev-vdW-DF2": 1.1, "r²SCAN+rVV10": 1.13, "optB88-vdW": 1.15, "RPBE": 1.46}}, "rise_from_the_clean_face_eV": {"rev-vdW-DF2": 0.85, "r²SCAN+rVV10": 0.94, "optB88-vdW": 0.87, "RPBE": 0.87, "range": "0.09 eV, 10% of their mean size (0.09 eV without RPBE)", "signs": "agree"}, "in_rev-vdW-DF2": {"bonded": "C to 3 Ru", "bonded_on_the_clean_face": "C to 3 Ru", "bonds_to_the_slab_Å": {"C1–Ru(s)": [1.88, 1.91, 1.97]}, "bader_charge_e": -0.56, "work_function_eV": {"the_layer_alone": 5.69, "with_it": 5.78}, "wavenumbers_cm-1": "452 522 616", "to_the_nearest_spectators_Å": ["C1–C(l) 2.94", "C1–C(l) 4.48", "C1–C(l) 4.52"], "structure_Å": "C1 0.00 0.00 1.05; Ru(s) -1.47 -0.87 0.08; Ru(s) -0.10 1.58 -0.02; Ru(s) 1.29 -0.85 -0.02; C(l) -2.94 0.02 1.06; C(l) 3.83 -2.33 1.04; C(l) -0.10 4.51 1.06"}, "run_times": ["a search for a fragment's layers with the learned potential PET-MAD (84 atoms): 787 s on 16 vCPUs (AMD EPYC).", "anneals by molecular dynamics, and relaxations with a learned potential, and not DFT (68 atoms): 75 s on one shared H100.", "relaxations with a learned potential, and not DFT, 2 runs (68 to 69 atoms): 1 s each on one shared H100.", "rev-vdW-DF2 relaxation of a slab in our DFT code, 10 runs (68 to 69 atoms): 25 to 166 s each on 16 vCPUs (AMD EPYC, Intel Xeon).", "rev-vdW-DF2 single point on a slab in our DFT code, with a search for lower electronic states, 4 runs (68 to 69 atoms): 32 to 344 s each on 16 vCPUs (AMD EPYC, Intel Xeon).", "a search for a fragment's poses with the learned potential PET-MAD (65 atoms): 33 s on 16 vCPUs (AMD EPYC).", "a search for a fragment's poses among spectators with the learned potential PET-MAD (69 atoms): 91 s on 16 vCPUs (AMD EPYC).", "r²SCAN+rVV10 single point on a slab in our DFT code, with a search for lower electronic states, 2 runs (68 to 69 atoms): 224 to 251 s each on 16 vCPUs (Intel Xeon).", "optB88-vdW single point on a slab in our DFT code, with a search for lower electronic states, 2 runs (68 to 69 atoms): 45 to 77 s each on 16 vCPUs (AMD EPYC, Intel Xeon).", "RPBE single point on a slab in our DFT code, with a search for lower electronic states, 2 runs (68 to 69 atoms): 37 to 130 s each on 16 vCPUs (AMD EPYC, Intel Xeon).", "rev-vdW-DF2 force constants of an adsorbate by finite differences in our DFT code (69 atoms): 91 s on 16 vCPUs (Intel Xeon)."]}